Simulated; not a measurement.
{"formula": "SnGe2O6", "space_group": "C2/c", "property": "phonon spectrum", "method": {"name": "harmonic phonons by finite displacements in r²SCAN", "program": "The DFT code for the forces and phonopy 4.13 for the interpolation, with our own scripts for the force constants and sums", "known_error": "In our tests of r²SCAN on insulators without moments, the highest optical frequency at Γ, without any longitudinal shift, was typically 1.3% from the measured one (91 crystals) and the entropy at 298 K 1.2% (62), with nine in ten within about 6 and 4%, but one soft polar mode was 30% too low."}, "notes": ["The force constants are from frozen waves at 6 distinct wavevectors, on a superlattice that is at least 11 Å across.", "The LO–TO splitting is from Born charges and ε∞ found by perturbation theory with r²SCAN.", "The optical frequencies at Γ are without the shift of the longitudinal modes.", "The sums over the modes are given whether or not the crystal survives to each temperature, and leave out anharmonicity and thermal expansion.", "An instability between the calculated wavevectors could be missed, as could a weak one to a uniform strain.", "The Debye temperature is that of a Debye spectrum with the same mean frequency, and can lie far from the usual one, which rests on the sound waves.", "The dispersion's lines are in the reciprocal axes of the conventional cell, and run from Γ up to the wave that doubles the primitive cell. A point with * is interpolated, which is least sure for the lowest branches, and can make a real mode imaginary. At ζ = 0 the longitudinal modes have their shift for that direction.", "Wavevectors q are in the reciprocal axes of the conventional cell.", "The values leave out spin–orbit coupling.", "The remaining notes are on the crystal's structure and ground state.", "The gap in r²SCAN is typically 20 to 30% too narrow, by our tests."], "caution": "Some of these results are doubtful; see the notes after them.", "structure": {"cell": {"a": 9.994, "b": 9.06, "c": 5.605, "beta": 109.53}, "sites": [["Sn", "4e", 0, 0.1014, 0.25], ["Ge", "8f", 0.1979, 0.4127, 0.2429], ["O", "8f", 0.1125, 0.07, 0.6367], ["O", "8f", 0.1306, 0.4908, 0.4617], ["O", "8f", 0.1507, 0.2291, 0.2036]], "relaxed_in": "r²SCAN", "starting_structure": "a calculated one from the Materials Project"}, "values": {"has_imaginary_modes": null, "highest_frequency_cm-1": 1005, "optical_frequencies_at_gamma_cm-1": [73, 88, 99, 105, 123, 132, 141, 159, 169, 181, 181, 183, 211, 222, 229, 231, 247, 253, 260, 267, 285, 292, 312, 332, 337, 362, 368, 412, 413, 430, 455, 473, 478, 492, 522, 524, 534, 537, 544, 659, 666, 743, 768, 843, 868, 876, 888, 893, 896, 980, 983], "highest_longitudinal_frequency_at_gamma_cm-1": 1005, "frequencies_at_zone_boundary_cm-1": {"q = (1, 0, 0)": [21, 47, 84, 93, 93, 96, 115, 126, 139, 171, 171, 186, 197, 200, 201, 202, 217, 219, 222, 249, 256, 276, 281, 290, 292, 295, 320, 334, 344, 354, 396, 400, 425, 459, 479, 484, 497, 510, 527, 530, 553, 560, 658, 693, 734, 810, 843, 867, 870, 888, 895, 942, 980, 990], "q = (1/2, 1/2, 1/2)": [48, 74, 80, 99, 107, 123, 134, 142, 159, 163, 176, 181, 183, 192, 193, 208, 211, 225, 226, 237, 245, 258, 271, 290, 298, 305, 332, 335, 360, 363, 413, 423, 424, 442, 489, 495, 505, 508, 526, 535, 540, 552, 664, 664, 759, 763, 845, 850, 876, 883, 962, 962, 973, 975], "q = (1/2, 1/2, 0)": [57, 62, 62, 81, 85, 98, 101, 123, 136, 145, 147, 160, 198, 201, 202, 215, 216, 218, 237, 247, 256, 267, 274, 286, 290, 310, 326, 334, 359, 360, 409, 417, 428, 450, 479, 484, 499, 523, 527, 532, 539, 561, 657, 713, 742, 776, 841, 868, 888, 895, 899, 924, 983, 991], "q = (0, 0, 1/2)": [68, 68, 85, 85, 116, 116, 132, 132, 142, 142, 173, 173, 190, 190, 204, 204, 218, 218, 231, 231, 249, 249, 276, 276, 307, 307, 347, 347, 366, 366, 411, 411, 442, 442, 495, 495, 508, 508, 534, 534, 540, 540, 668, 668, 757, 757, 849, 849, 874, 874, 959, 959, 979, 979], "q = (1, 0, 1/2)": [74, 74, 107, 107, 113, 113, 145, 145, 166, 166, 179, 179, 195, 195, 209, 209, 223, 223, 228, 228, 241, 241, 278, 278, 306, 306, 328, 328, 356, 356, 406, 406, 439, 439, 487, 487, 495, 495, 537, 537, 545, 545, 667, 667, 762, 762, 846, 846, 884, 884, 965, 965, 969, 969]}, "dispersion_cm-1": {"(ζ, 0, 0)": {"ζ = 0": [0, 0, 0, 73, 88, 99, 105, 123, 132, 141, 159, 169, 181, 181, 198, 211, 229, 231, 238, 251, 253, 260, 267, 285, 292, 312, 334, 337, 362, 368, 412, 413, 431, 455, 473, 490, 515, 522, 524, 534, 537, 544, 659, 743, 768, 772, 843, 868, 887, 893, 896, 898, 980, 983], "ζ = 1/2*": [44, 50, 59, 74, 93, 103, 111, 121, 140, 143, 147, 175, 186, 197, 207, 207, 215, 230, 234, 256, 256, 267, 271, 283, 288, 309, 326, 340, 354, 361, 406, 414, 419, 457, 477, 486, 506, 517, 525, 532, 545, 552, 657, 724, 740, 799, 844, 867, 875, 888, 896, 926, 980, 987], "ζ = 1": [21, 47, 84, 93, 93, 96, 115, 126, 139, 171, 171, 186, 197, 200, 201, 202, 217, 219, 222, 249, 256, 276, 281, 290, 292, 295, 320, 334, 344, 354, 396, 400, 425, 459, 479, 484, 497, 510, 527, 530, 553, 560, 658, 693, 734, 810, 843, 867, 870, 888, 895, 942, 980, 990]}, "(0, ζ, 0)": {"ζ = 0": [0, 0, 0, 73, 88, 99, 105, 132, 138, 141, 159, 169, 181, 183, 183, 211, 222, 229, 232, 247, 255, 260, 267, 285, 292, 325, 332, 337, 362, 401, 412, 422, 430, 455, 473, 478, 492, 522, 524, 534, 537, 583, 660, 666, 743, 768, 843, 876, 888, 893, 896, 935, 983, 1005], "ζ = 1/2*": [34, 63, 80, 81, 91, 96, 99, 117, 130, 145, 166, 179, 179, 190, 195, 208, 220, 229, 233, 241, 260, 272, 277, 286, 289, 310, 325, 337, 354, 370, 405, 416, 433, 446, 480, 484, 493, 519, 525, 532, 543, 575, 660, 677, 741, 786, 840, 875, 883, 887, 895, 937, 982, 999], "ζ = 1": [21, 47, 84, 93, 93, 96, 115, 126, 139, 171, 171, 186, 197, 200, 201, 202, 217, 219, 222, 249, 256, 276, 281, 290, 292, 295, 320, 334, 344, 354, 396, 400, 425, 459, 479, 484, 497, 510, 527, 530, 553, 560, 658, 693, 734, 810, 843, 867, 870, 888, 895, 942, 980, 990]}, "(0, 0, ζ)": {"ζ = 0": [0, 0, 0, 73, 88, 99, 105, 123, 132, 141, 159, 169, 181, 181, 185, 211, 229, 231, 238, 253, 260, 266, 267, 285, 292, 312, 337, 352, 362, 368, 412, 413, 455, 455, 473, 478, 522, 524, 529, 534, 537, 544, 659, 685, 743, 768, 843, 868, 877, 893, 896, 966, 980, 983], "ζ = 1/4*": [39, 50, 71, 91, 97, 113, 122, 141, 144, 144, 150, 160, 175, 184, 195, 206, 215, 230, 241, 245, 246, 263, 274, 278, 299, 314, 340, 350, 355, 377, 411, 413, 448, 448, 481, 486, 512, 520, 532, 537, 538, 543, 662, 678, 747, 766, 843, 861, 869, 885, 924, 972, 978, 981], "ζ = 1/2": [68, 68, 85, 85, 116, 116, 132, 132, 142, 142, 173, 173, 190, 190, 204, 204, 218, 218, 231, 231, 249, 249, 276, 276, 307, 307, 347, 347, 366, 366, 411, 411, 442, 442, 495, 495, 508, 508, 534, 534, 540, 540, 668, 668, 757, 757, 849, 849, 874, 874, 959, 959, 979, 979]}}, "density_of_states": {"bin_width_cm-1": 100, "percent_of_modes": [8, 18, 19, 10, 12, 11, 3, 4, 8, 7, 0]}, "mean_frequency_cm-1": 411, "mean_frequency_by_element_cm-1": {"Sn": 206, "Ge": 303, "O": 481}, "debye_temperature_of_the_mean_frequency_K": 788, "widest_gap_cm-1": 73, "branch_groups": [{"branches": 34, "range_cm-1": [0, 461], "kinetic_energy_percent": {"O": 56, "Ge": 27, "Sn": 17}}, {"branches": 8, "range_cm-1": [471, 583], "kinetic_energy_percent": {"O": 77, "Ge": 21}}, {"branches": 4, "range_cm-1": [656, 810], "kinetic_energy_percent": {"O": 91}}, {"branches": 8, "range_cm-1": [840, 1005], "kinetic_energy_percent": {"O": 91}}], "zero_point_energy_meV_per_atom": 76.4, "vibrational_free_energy_meV_per_atom": {"50 K": 76, "100 K": 75, "200 K": 66, "298 K": 50, "600 K": -33, "1000 K": -196}, "vibrational_entropy_J_per_K_mol_atoms": {"50 K": 1.4, "100 K": 4.9, "200 K": 12.4, "298 K": 18.7, "600 K": 33.0, "1000 K": 44.9}, "isochoric_heat_capacity_J_per_K_mol_atoms": {"50 K": 2.9, "100 K": 7.6, "200 K": 14.1, "298 K": 17.8, "600 K": 22.4, "1000 K": 24.0}, "isochoric_specific_heat_at_298_K_J_per_g_K": 0.446, "mean_on_site_force_constant_N_per_m": {"Sn": 419, "Ge": 595, "O": 291}, "rms_displacement_along_one_axis_at_298_K_Å": null, "rms_displacement_along_one_axis_at_0_K_Å": null, "rms_displacement_by_axis_at_298_K_Å": null}, "ground_state": {"method": "r²SCAN", "program": "dft", "energy_above_hull_meV_per_atom": 78, "magnetic_order": "none"}, "notes_on_the_results": {"notes": ["The zone's boundary is listed only where a wave doubles the cell. The softest mode there has 73% of its kinetic energy on O, 16% on Sn and 11% on Ge. O moves furthest.", "A mode at Γ or on the zone's boundary is too soft, beside the calculation's noise, to be sure of its frequency or that it's real, so the displacements are unsettled and may be far off, and the sums at 50 to 200 K are less sure than the rest."]}, "run_times": {"this_property": ["r²SCAN single point (18 atoms, 96 k-points): 28 s on 4 vCPUs (AMD EPYC).", "r²SCAN single point, 124 runs: from 10 s (18 atoms, 96 k-points) to 51 s (36 atoms, 48 k-points) on 16 vCPUs, summing to 50 min.", "r²SCAN DFPT permittivity and Born charges with their ground state (18 atoms, 36 k-points, further k-points of its own for the field's response): 2.3 min on 4 vCPUs (AMD EPYC 7R43).", "phonopy, phonon spectrum and thermal properties from given force constants (18 atoms): 5 s on 4 vCPUs (AMD EPYC).", "phonopy, phonon density of states from given force constants (18 atoms): 3 s on 4 vCPUs (AMD EPYC).", "phonopy, phonon dispersion from given force constants (18 atoms): 2 s on 4 vCPUs (AMD EPYC).", "Together these used 14 vCPU-hours."]}}